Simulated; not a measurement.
{"material": "amorphous Ta₃₄La₃₀Ti₂₇Si₉ oxide", "family": "optical oxide films and glasses", "design": {"base": "Ta", "second": "Ti", "second_percent": 27, "third": "Si", "third_percent": 9, "fourth": "La", "fourth_percent": 30}, "nominal_atomic_percent": {"La": 9.93, "O": 66.89, "Si": 2.98, "Ta": 11.26, "Ti": 8.94}, "method": "One cell of this glass, which learned potentials quenched from the melt and DFT then relaxed. One cell's values scatter about the glass's. Springs kept the hot anions from pairing. So fast a quench leaves more disorder than a real glass has, and the composition may really crystallise or unmix. VASP then calculated the cells in r²SCAN+rVV10 at one k-point, without spin. A cell counts as relaxed if no force is over 0.15 eV/Å. A learned potential proposes how the ions follow a strain or a field, and directions in which it slides are pinned. That can leave one cell's modulus a fifth too high. The moduli are Voigt's averages, an upper bound. Neighbours are counted within 1.32 times the cation's usual distance to its three nearest anions, and their means are over the cations. The mean bond length averages each kind of bond's median. The formation energy is from the elements' crystals and molecules, whose runs had their own cutoff and k-meshes, with no correction. The electrons' responses are plain r²SCAN's. The spectrum is of independent electrons on a finer mesh, with the empty bands raised by HSE06's shift. Tauc's line is fitted where α is 30,000 to 200,000 per cm, and no gap is given where it ends well below the cells' lowest transitions. The index is at 633 nm, from ε∞ in a finite field, with that spectrum's dispersion.", "check_against_measurements": {"summary": "Against measurements on dense films and bulk glasses of oxides and oxynitrides, this method's mean error, and its root-mean-square error in a change, were: density 1% low and 5% (45 cases); Young's modulus 18% low and 21% (29 cases); index 1% high and 3% (34 cases); dielectric constant κ 3% low and 37% (76 cases); Tauc gap 13% low and 23% (31 cases, and 1 with no value). Over amorphous materials of all sorts, they were 1% high and 2% for 50 bond lengths, and 1% high and 13% for 53 coordination numbers. No formation energy or thermal conductivity was compared.", "properties": {"density": {"bar": "met", "least_change_taken_as_resolved": "12%"}, "Young's modulus": {"bar": "missed, with an error in a change of 21% (23% among films), against a bar of 11% and 64% for predicting no change", "least_change_taken_as_resolved": "26%"}, "refractive index": {"bar": "missed, with an error in a change of 4.1% among films, against a bar of 3.5% and 19% for predicting no change", "least_change_taken_as_resolved": "7%"}, "dielectric constant κ": {"bar": "missed, with an error in a change of 37% (45% among films), against a bar of 15% and 90% for predicting no change", "least_change_taken_as_resolved": "57%"}, "Tauc gap": {"bar": "missed, with an error in a change of 23%, against a bar of 9% and 39% for predicting no change", "least_change_taken_as_resolved": "26%"}, "mean bond length": {"bar": "missed, with an error in a change of 2.7% among films, against a bar of 2% and 22% for predicting no change", "least_change_taken_as_resolved": "4%"}, "mean coordination number": {"bar": "missed, with an error in a change of 13% (15% among films), against a bar of 10% and 69% for predicting no change", "least_change_taken_as_resolved": "17%"}}}, "known_limit": "In the comparison with measurements, five of nine films with much La or Zr had a calculated κ of 1.6 to 1.8 times the measured one, though two of LaLuO₃ had a third too little. So a rise in κ that comes from adding either may not be real.", "atoms_in_the_cell": {"La": 11, "O": 68, "Si": 3, "Ta": 11, "Ti": 9}, "density_g_per_cm3": 6.09, "youngs_modulus_gpa": 95.359, "mean_coordination": 6.176, "mean_bond_length_angstrom": 2.174, "formation_energy_ev_per_atom": -3.371, "static_dielectric_constant": 20.528, "refractive_index": 2.086, "tauc_gap_ev": 4.647, "bulk_modulus_gpa": 90.117, "shear_modulus_gpa": 36.021, "electronic_dielectric_constant": 4.189, "hse06_gap_between_levels_at_gamma_ev": 4.558, "failures": [], "structure_from_the_learned_potential": {"cubic_cell_side_angstrom": 11.218, "positions_angstrom": {"La": [[6.525, 6.995, 4.975], [8.707, 3.202, 9.271], [8.928, 1.592, 1.883], [0.092, 6.782, 10.137], [5.227, 2.103, 7.829], [7.696, 9.207, 8.021], [0.894, 3.608, 0.828], [1.742, 10.76, 1.267], [9.64, 9.158, 4.025], [1.93, 7.323, 6.198], [6.64, 8.445, 1.396]], "O": [[7.257, 8.901, 3.821], [8.964, 0.642, 10.772], [7.235, 0.004, 6.277], [4.79, 7.883, 11.184], [8.421, 5.381, 5.633], [5.925, 9.111, 6.019], [6.674, 0.542, 0.749], [9.698, 3.289, 0.427], [4.625, 6.597, 9.133], [3.178, 2.218, 9.288], [2.418, 7.439, 10.213], [7.039, 6.6, 7.511], [3.644, 0.95, 1.026], [1.035, 0.897, 10.606], [3.214, 10.277, 10.28], [5.921, 4.091, 6.178], [1.223, 3.181, 7.672], [2.682, 10.8, 3.511], [5.298, 10.436, 2.926], [7.692, 6.39, 1.708], [10.637, 10.633, 2.008], [2.029, 4.88, 5.603], [10.676, 9.692, 10.679], [4.936, 7.676, 3.243], [0.977, 10.916, 8.386], [1.932, 2.328, 3.919], [3.074, 9.004, 1.589], [10.454, 7.069, 3.576], [8.884, 8.897, 1.52], [3.312, 4.584, 10.421], [4.278, 4.511, 3.759], [2.996, 8.696, 7.848], [0.256, 8.189, 1.325], [7.368, 3.685, 1.399], [4.978, 5.395, 1.23], [0.212, 9.141, 5.965], [6.832, 4.83, 3.798], [7.866, 0.133, 3.865], [8.602, 5.47, 10.343], [5.399, 2.327, 2.678], [8.08, 2.557, 6.705], [10.911, 2.391, 2.735], [3.816, 2.453, 5.764], [10.997, 6.33, 6.157], [6.352, 4.082, 8.847], [10.148, 0.271, 5.405], [3.382, 9.002, 5.362], [2.098, 5.948, 1.184], [10.35, 1.756, 8.792], [1.588, 0.402, 6.018], [10.591, 5.703, 1.108], [1.985, 7.512, 3.634], [3.893, 4.251, 7.701], [8.683, 8.05, 6.0], [9.768, 10.524, 8.001], [3.751, 0.13, 7.825], [4.636, 0.027, 5.385], [0.823, 4.661, 3.102], [4.491, 6.187, 6.18], [5.321, 9.3, 8.482], [10.994, 3.396, 5.272], [7.3, 9.795, 10.33], [0.72, 4.495, 10.071], [6.862, 1.106, 9.309], [9.928, 4.708, 7.77], [9.616, 7.506, 8.56], [8.255, 2.571, 4.178], [1.503, 5.731, 8.037]], "Si": [[0.532, 3.232, 3.849], [7.395, 0.171, 10.515], [10.325, 9.346, 0.999]], "Ta": [[2.467, 0.514, 9.263], [2.865, 0.921, 4.88], [3.929, 8.578, 9.575], [9.352, 6.515, 6.988], [5.528, 5.497, 7.953], [5.773, 4.185, 2.43], [8.756, 5.099, 0.875], [8.496, 1.133, 5.464], [3.421, 8.736, 3.366], [3.808, 4.387, 5.559], [3.567, 6.16, 0.102]], "Ti": [[5.149, 0.736, 1.818], [10.543, 0.206, 9.545], [0.534, 6.593, 2.562], [2.185, 4.231, 8.844], [0.305, 4.418, 6.744], [0.02, 10.66, 6.75], [6.34, 10.351, 4.582], [7.564, 3.888, 5.354], [4.299, 9.775, 6.799]]}}, "structure_relaxed_by_dft": {"cubic_cell_side_angstrom": 11.177, "positions_angstrom": {"La": [[6.511, 6.949, 4.924], [8.653, 3.19, 9.25], [8.893, 1.571, 1.886], [0.079, 6.771, 10.124], [5.226, 2.095, 7.794], [7.675, 9.184, 7.976], [0.896, 3.58, 0.812], [1.727, 10.746, 1.27], [9.627, 9.144, 4.015], [1.918, 7.288, 6.168], [6.612, 8.432, 1.383]], "O": [[7.247, 8.867, 3.797], [8.931, 0.655, 10.729], [7.228, 11.144, 6.265], [4.774, 7.85, 11.147], [8.425, 5.364, 5.566], [5.902, 9.052, 5.984], [6.644, 0.52, 0.754], [9.664, 3.293, 0.447], [4.607, 6.596, 9.087], [3.206, 2.239, 9.272], [2.396, 7.431, 10.174], [7.053, 6.551, 7.481], [3.624, 0.987, 1.023], [1.024, 0.958, 10.585], [3.216, 10.26, 10.254], [5.908, 4.113, 6.152], [1.225, 3.156, 7.637], [2.662, 10.753, 3.497], [5.264, 10.376, 2.917], [7.606, 6.343, 1.73], [10.582, 10.612, 2.011], [2.005, 4.854, 5.569], [10.661, 9.673, 10.64], [4.916, 7.639, 3.211], [0.987, 10.888, 8.379], [1.958, 2.339, 3.907], [3.046, 8.967, 1.559], [10.401, 7.038, 3.588], [8.853, 8.855, 1.501], [3.256, 4.585, 10.388], [4.264, 4.505, 3.728], [2.984, 8.672, 7.814], [0.27, 8.178, 1.345], [7.33, 3.636, 1.367], [4.941, 5.342, 1.2], [0.223, 9.099, 5.957], [6.825, 4.781, 3.775], [7.824, 0.148, 3.854], [8.562, 5.455, 10.303], [5.39, 2.289, 2.718], [8.022, 2.542, 6.698], [10.918, 2.327, 2.701], [3.835, 2.444, 5.744], [10.956, 6.282, 6.143], [6.324, 4.061, 8.831], [10.134, 0.253, 5.375], [3.367, 8.977, 5.33], [2.056, 5.936, 1.191], [10.312, 1.764, 8.736], [1.588, 0.416, 6.0], [10.522, 5.723, 1.113], [1.967, 7.473, 3.62], [3.878, 4.242, 7.668], [8.666, 8.03, 5.976], [9.741, 10.492, 7.977], [3.725, 0.14, 7.789], [4.643, 0.029, 5.368], [0.789, 4.635, 3.086], [4.467, 6.184, 6.153], [5.3, 9.296, 8.444], [10.941, 3.339, 5.251], [7.275, 9.738, 10.297], [0.668, 4.459, 10.012], [6.828, 1.07, 9.259], [9.869, 4.668, 7.728], [9.59, 7.485, 8.54], [8.259, 2.559, 4.164], [1.498, 5.718, 8.016]], "Si": [[0.536, 3.199, 3.83], [7.368, 0.157, 10.48], [10.294, 9.318, 0.998]], "Ta": [[2.478, 0.544, 9.248], [2.874, 0.928, 4.862], [3.912, 8.558, 9.543], [9.303, 6.485, 6.974], [5.509, 5.477, 7.917], [5.746, 4.151, 2.412], [8.707, 5.077, 0.882], [8.482, 1.119, 5.462], [3.401, 8.705, 3.344], [3.794, 4.379, 5.537], [3.535, 6.157, 0.12]], "Ti": [[5.123, 0.728, 1.825], [10.529, 0.231, 9.515], [0.519, 6.564, 2.567], [2.164, 4.217, 8.811], [0.29, 4.389, 6.707], [0.037, 10.627, 6.739], [6.325, 10.303, 4.569], [7.556, 3.874, 5.326], [4.283, 9.739, 6.774]]}}, "run_times": ["melt and quench on the learned potential PET-MAD-S 1.6 (with VASP's single points, to correct its pressure), 6 runs (97 to 103 atoms): 4,787 to 5,941 s each on 4 vCPUs (Intel Xeon).", "r²SCAN+rVV10 relaxation in VASP, 6 runs (97 to 103 atoms): 478 to 2,259 s each on 16 vCPUs (AMD EPYC, Intel Xeon).", "r²SCAN response to a field in VASP, 4 runs (97 to 103 atoms): 1,527 to 3,939 s each on 16 vCPUs (AMD EPYC, Intel Xeon).", "a step, with no result: 5,561 s on 16 vCPUs (AMD EPYC).", "r²SCAN+rVV10 force constants in VASP, 4 runs (97 to 103 atoms): 894 to 1,994 s each on 16 vCPUs (AMD EPYC, Intel Xeon).", "r²SCAN+rVV10 elastic constants in VASP, 6 runs (97 to 103 atoms): 1,249 to 3,313 s each on 16 vCPUs (AMD EPYC, Intel Xeon).", "HSE06 levels in VASP, 4 runs (97 to 103 atoms): 391 to 856 s each on 16 vCPUs (AMD EPYC, Intel Xeon).", "r²SCAN optical spectrum in VASP, 4 runs (97 to 103 atoms): 779 to 1,464 s each on 16 vCPUs (AMD EPYC)."]}